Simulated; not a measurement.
{"formula": "LaAgTiO4", "space_group": "P4/nmm", "property": "Seebeck coefficient against doping and temperature", "of": {"carriers": "holes"}, "method": {"name": "Boltzmann equation at a constant relaxation time, on HSE06's bands with spin–orbit coupling", "program": "The DFT code and BoltzTraP2 26.3.1", "known_error": "In our only tests with gaps over 1 eV in r²SCAN, on three oxides and TiCoSb, whose gaps reach 2.2 eV, it fell short of all 14 measured coefficients, typically by a third. Our tests had bands that were fitted to HSE06's levels at fewer k-points. Our checks add no k-points between the lines that a note describes, so a value can occasionally be off by several times what they show, above all where many bands cross near an edge, as in a supercell."}, "notes": ["Each mass is that of one parabolic band with as many holes and the same conductivity or Seebeck coefficient.", "While one sign of carrier conducts, the coefficient depends on how the relaxation time changes with energy, and not on its length. The second set of values has scattering in proportion to the density of states, which in doped crystals missed measurements by more, nearly always falling short, and sometimes had the wrong sign.", "Doping only moves the Fermi level in the static crystal's bands, which is crude at 10²¹ per cm³. Phonon drag and polarons are left out, and whether the crystal can be so doped or so heated isn't calculated.", "The remaining notes are on the crystal's structure and ground state.", "r²SCAN puts Cu's and Ag's filled d levels too high, so such a compound's gap is typically 0.8 to 1.5 eV too narrow, and can close."], "caution": "Some of these results are doubtful; see the notes after them.", "values": {"net_doping_per_cm3": [1e+18, 1e+19, 1e+20, 1e+21], "seebeck_coefficient_microvolt_per_K": {"300 K": [684, 485, 289, 124], "600 K": [785, 587, 390, 202], "900 K": [840, 642, 444, 251]}, "seebeck_coefficient_with_scattering_by_density_of_states_microvolt_per_K": {"300 K": [639, 441, 241, 43], "600 K": [717, 518, 320, 130], "900 K": [774, 576, 378, 186]}, "seebeck_coefficient_by_axis_microvolt_per_K": {"a": {"300 K": [680, 482, 286, 120], "600 K": [783, 584, 387, 200], "900 K": [839, 641, 443, 250]}, "c": {"300 K": [892, 693, 485, 220], "600 K": [844, 645, 445, 235], "900 K": [866, 667, 469, 268]}}, "conductivity_over_relaxation_time_1e18_per_ohm_m_s": {"300 K": [0.018, 0.18, 1.8, 15], "600 K": [0.012, 0.12, 1.2, 11], "900 K": [0.0089, 0.089, 0.89, 8.3]}, "conductivity_over_relaxation_time_by_axis_1e18_per_ohm_m_s": {"a": {"300 K": [0.027, 0.27, 2.6, 21], "600 K": [0.017, 0.17, 1.7, 15], "900 K": [0.013, 0.13, 1.3, 12]}, "c": {"300 K": [0.00088, 0.0089, 0.099, 2.0], "600 K": [0.0016, 0.016, 0.16, 1.7], "900 K": [0.0014, 0.014, 0.14, 1.4]}}, "fermi_level_below_the_valence_band_top_eV": {"300 K": [-0.15, -0.09, -0.03, 0.05], "600 K": [-0.36, -0.24, -0.12, 0.01], "900 K": [-0.6, -0.42, -0.24, -0.06]}, "conductivity_mass_in_electron_masses": {"300 K": [1.6, 1.6, 1.6, 1.9], "600 K": [2.3, 2.3, 2.4, 2.6], "900 K": [3.2, 3.2, 3.2, 3.4]}, "seebeck_mass_in_electron_masses": {"300 K": [4.4, 4.4, 4.3, 4.7], "600 K": [4.8, 4.8, 4.8, 4.9], "900 K": [4.9, 4.9, 4.9, 4.9]}, "highest_power_factor_over_relaxation_time_1e10_W_per_m_K2_s": {"300 K": 23, "600 K": 44, "900 K": 52}, "doping_at_that_power_factor_per_cm3": {"300 K": 8e+20, "600 K": 1e+21, "900 K": 1e+21}, "seebeck_coefficient_at_that_power_factor_microvolt_per_K": {"300 K": 134, "600 K": 202, "900 K": 251}, "gap_of_these_bands_eV": 3.04}, "structure": {"origin_choice": 2, "cell": {"a": 3.717, "c": 13.532}, "sites": [["Ag", "2c", 0.25, 0.25, 0.0759], ["La", "2c", 0.25, 0.25, 0.3923], ["Ti", "2c", 0.25, 0.25, 0.7739], ["O", "2c", 0.25, 0.25, 0.5692], ["O", "2c", 0.25, 0.25, 0.9046], ["O", "4f", 0.75, 0.25, 0.2649]], "relaxed_in": "r²SCAN", "starting_structure": "a measured one from the Crystallography Open Database"}, "ground_state": {"method": "r²SCAN", "program": "dft", "energy_above_hull_meV_per_atom": 83, "magnetic_order": "none"}, "notes_on_the_results": {"notes": ["HSE06's levels were calculated at every k-point. A rough fit to them, from r²SCAN's bands, served only to choose the first of those k-points.", "The bands have a gap of 3.04 eV, against a gap of 1.90 eV in r²SCAN with spin–orbit coupling. HSE06 places f bands only roughly, so these results would be unreliable if the narrow f bands of La lay near a band edge, which this calculation doesn't tell.", "The sums count the calculated bands' states within 1.2 eV of the band edges, with BoltzTraP2's limit on the Fermi function's argument (fd._FD_XMAX) set to 60. For the second set, our script finds the mean squared velocity at each energy in bins of 0.005 meV, on up to eight randomly shifted k-meshes.", "BoltzTraP2 interpolated the bands from 612 k-points that symmetry leaves distinct, and misses further points near the edges by about 1 meV. The crystal's lattice planes lie up to 13.5 Å apart, so each k-point near a band edge was put on a line of 16 across the zone, at right angles to those planes. As a check, the sums were repeated with lines of half as many, and with a Fourier series that is smoother from one line to the next, each time with other random shifts. That changes the given tables of Seebeck coefficients and conductivities by 1% or less, with a coefficient's size taken as at least 86 μV/K and at most 500.", "The values without an axis are for grains of all orientations side by side. It can conduct under 5% as well along c as it does at best, so the coefficient there is of little use.", "The highest power factor is sought among the dopings of 10¹⁷ to 10²¹ per cm³ that give the coefficient the carriers' own sign, and leave the Fermi level within 0.5 eV of the gap. At 600 and 900 K it is still rising at one of those limits."]}, "run_times": {"this_property": ["r²SCAN+SOC single point with band energies, 5 runs (14 atoms, 50 k-points): from 10 s (bands at 10 k-points) to 27 s (bands at 88 k-points) on 16 vCPUs (AMD EPYC), summing to 89 s.", "r²SCAN+SOC single point with band energies (14 atoms, 50 k-points, bands at 2 k-points): 23 s on 4 vCPUs (AMD EPYC).", "Gaussian-process model of a hybrid's correction to the bands, 4 runs: 1 to 3 s each on 4 vCPUs (AMD EPYC), summing to 8 s.", "HSE06+SOC single point with band energies, 4 runs (14 atoms, 36 k-points, light settings): from 82 s (bands at 12 k-points) to 96 s (bands at 9 k-points) on 16 vCPUs (AMD EPYC), summing to 5.9 min.", "HSE06+SOC single point with band energies, 10 runs (14 atoms, 36 k-points, light settings): from 4.7 min to 18 min (both of those: bands at 75 k-points) on 16 vCPUs (Intel Xeon), summing to 86 min.", "BoltzTraP2, band interpolation and Boltzmann transport, 3 runs (14 atoms, 13 bands): from 14 s (336 irreducible k-points) to 26 s (612 irreducible k-points) on 4 vCPUs (Intel Xeon), summing to 60 s.", "Together these used 25 vCPU-hours."]}}